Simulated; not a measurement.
{"formula": "HgGa2I2", "space_group": "R-3m", "property": "spin–orbit splittings at the band edges", "method": {"name": "r²SCAN with spin–orbit coupling", "program": "dft", "known_error": "In our tests on 11 semiconductors with no atom heavier than tellurium, r²SCAN's split-off energies were typically 5% under the measured ones (in Carrier and Wei, arXiv:cond-mat/0403409), while its gaps are usually too narrow, and its spin splittings have had only one test against measurement (Sakano et al., arXiv:1205.3005)."}, "notes": ["The bands, and so the gap, were made self-consistent with spin–orbit coupling, with no atom moved.", "The crystal has an inversion, which with time reversal keeps every level twofold, so no band's spins are split.", "Coordinates of k are in the reciprocal axes of the conventional cell.", "The remaining notes are on the crystal's structure and ground state.", "With spin–orbit coupling a gap in r²SCAN+rVV10 is usually too narrow, so it needn't be nearer the real one than the gap without."], "caution": "The crystal's structure or ground state is in some doubt; see the notes after the results.", "structure": {"cell": {"a": 4.421, "c": 28.356}, "sites": [["Hg", "3a", 0, 0, 0], ["Ga", "6c", 0, 0, 0.3854], ["I", "6c", 0, 0, 0.2254]], "relaxed_in": "r²SCAN+rVV10", "starting_structure": "a calculated one from the Alexandria database"}, "values": {"r²SCAN_gap_without_the_coupling_eV": 0.48, "r²SCAN_gap_with_the_coupling_eV": 0.28, "valence_top_at": "zone-boundary point k = (0, 0, 1.5)", "conduction_bottom_at": "zone-boundary point k = (0.5, 0, 0.5)", "valence_spin_splitting_meV": 0, "valence_spin_splitting_coefficient_α_eV_Å": 0, "conduction_spin_splitting_meV": 0, "conduction_spin_splitting_coefficient_α_eV_Å": 0}, "ground_state": {"method": "r²SCAN+rVV10", "program": "dft", "energy_above_hull_meV_per_atom": 86, "magnetic_order": "none"}, "notes_on_the_results": {"notes": ["Without the coupling, the conduction edge at the zone-boundary point k = (0.5, 0, 0.5) has three levels within 656 meV. With it, the second pair of levels there lies 658 meV higher than the first, and the third 961 meV higher. The closest fit to one threefold level has a split-off energy of 614 meV. That doesn't count as a value, since levels so far apart may be unrelated, and fit by chance.", "Without the coupling, the valence edge isn't a threefold level that lies clear of the other bands, so it gets no split-off energy.", "The remaining notes are on the crystal's structure and ground state.", "In r²SCAN+rVV10, a gap as narrow as this crystal's is often half the real one, or less."]}, "run_times": {"this_property": ["r²SCAN single point, 2 runs (5 atoms): 5 s (50 k-points) and 10 s (338 k-points) on 4 vCPUs (Intel Xeon).", "r²SCAN single point with band energies, 4 runs (5 atoms, 196 k-points): from 8 s (bands at 19 k-points) to 15 s (bands at 95 k-points) on 4 vCPUs (Intel Xeon), summing to 43 s.", "r²SCAN+SOC single point with band energies (5 atoms, 100 k-points, with a search for the band edges over many further k-points): 11 s on 16 vCPUs (Intel Xeon).", "Together these used 6.8 vCPU-minutes."]}}